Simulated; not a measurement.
{"formula": "Sc(NH3)2Cl3", "space_group": "P-1", "property": "Bader charges", "method": {"name": "r²SCAN+rVV10, with Bader's analysis of the density", "program": "our DFT code", "known_error": "In our tests on over 100 crystals, our DFT code's and VASP's mean charges of an element differed by 0.01 e in the median, and by about 0.3 e at most, in perchlorates, where our DFT code's match a calculation with all the electrons."}, "notes": ["A Bader charge is not an oxidation state: in a salt it's usually smaller, and in an alloy it also counts how the atoms share the space.", "Our own script averages the atoms' charges, and gives any maximum of the density on a bond between two like atoms of a non-metal or metalloid to those atoms.", "The remaining notes are on the crystal's structure and ground state.", "In a crystal of molecules, the gap in r²SCAN+rVV10 was typically 35 to 45% narrower than by G₀W₀ in our tests."], "values": {"mean_charges_e": {"Sc": 2.05, "N": -1.23, "H": 0.43, "Cl": -0.72}, "mean_basin_volumes_Å3": {"Sc": 9.4, "N": 16.1, "H": 3.7, "Cl": 31.5}}, "structure": {"cell": {"a": 6.833, "b": 9.517, "c": 10.744, "alpha": 105.27, "beta": 91.35, "gamma": 109.06}, "sites": [["Sc", "2i", 0.1638, 0.2897, 0.1904], ["Sc", "2i", 0.3186, 0.7214, 0.3027], ["N", "2i", 0.1639, 0.2984, 0.4044], ["N", "2i", 0.1908, 0.3175, 0.9874], ["N", "2i", 0.3615, 0.0989, 0.6506], ["N", "2i", 0.3839, 0.1554, 0.1665], ["H", "2i", 0.0171, 0.2836, 0.4305], ["H", "2i", 0.0645, 0.2439, 0.9228], ["H", "2i", 0.2082, 0.2139, 0.4249], ["H", "2i", 0.2042, 0.4273, 0.9865], ["H", "2i", 0.2588, 0.4018, 0.4651], ["H", "2i", 0.2468, 0.1463, 0.6651], ["H", "2i", 0.3196, 0.2985, 0.9508], ["H", "2i", 0.3115, 0.0381, 0.1409], ["H", "2i", 0.3358, 0.026, 0.7078], ["H", "2i", 0.3269, 0.03, 0.5568], ["H", "2i", 0.4792, 0.1849, 0.251], ["H", "2i", 0.4805, 0.1777, 0.0976], ["Cl", "2i", 0.0126, 0.5124, 0.7586], ["Cl", "2i", 0.1371, 0.9074, 0.3429], ["Cl", "2i", 0.1473, 0.9305, 0.8711], ["Cl", "2i", 0.3385, 0.7195, 0.5313], ["Cl", "2i", 0.3367, 0.7275, 0.0762], ["Cl", "2i", 0.4984, 0.479, 0.7441]], "relaxed_in": "r²SCAN+rVV10", "starting_structure": "a measured one from the Crystallography Open Database"}, "ground_state": {"method": "r²SCAN+rVV10", "program": "our DFT code", "energy_above_hull_meV_per_atom": 0, "magnetic_order": "none"}, "run_times": {"this_property": ["Our DFT code, r²SCAN+rVV10 single point with Bader charges (48 atoms, 72 k-points): 33 s on 16 vCPUs (AMD EPYC)."]}}